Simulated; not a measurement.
{"property": "how strain changes a hop's barrier", "host": "silicon", "formula": "Si", "defect": "an interstitial Zr", "symbol": "Zr_i", "method": "Plane-wave PAW DFT, in a supercell of 256 sites with one k-point away from Γ, Gaussian smearing of 0.01 eV and no symmetry, at 0 K and without vibrations, dispersion or spin–orbit coupling. The starts are the lowest form and the highest saddle of the lowest path for long-range travel that a search with elastic bands had found in r²SCAN, without strain and with an older build. r²SCAN relaxed the atoms to 0.005 eV/Å without strain, and to 0.01 at each strain of the series. The saddle, to twice those forces, came from a minimum-mode search that tested its curvature and order once but not its ends, and was mostly followed by relaxations across that mode and our own Newton steps along it. HSE06 and PBEsol each moved the atoms again, without strain. Each method has its own lattice and elastic constants, and its cutoff's middle is 450 eV in r²SCAN, 390 eV in HSE06 and 390 eV in PBEsol. Each relaxed cell was searched for lower electronic states, with an open shell's net spin held. A strained one starts from the unstrained structure and magnetic order, so another form may come lower under strain. Dipoles come from the stress less the perfect supercell's, averaged over the defect's own symmetry. Charged formation energies have Kumagai and Oba's correction, with r²SCAN's static permittivity and its slope in the strain. Their dipoles take the band edge's own slope, in place of the program's estimated offset. A barrier is a plain difference of energies.", "known_error": "This kind missed its check against measurements. The main methods missed five measured migration volumes, all small, by 93% of their mean size on average. Only one was in a host with a gap, germanium, where r²SCAN has the right sign but over twice the size. No saddle's anisotropy was checked. A migration volume can depend on the supercell's size, mostly in oxides and Ge. In r²SCAN a larger supercell changed 13 of 77 migration volumes by over 10% and 0.5 Å³, with a median of 19% among those. Ten of them were among the 32 in oxides, and two among the five in Ge.", "definitions": "Strain and stress are positive in tension. The conventional cell's a lies along x and its b in the plane of x and y, and tensors are listed as xx, yy, zz, yz, xz and xy. The elastic dipole is minus the formation energy's slope in the strain, with the atoms' chemical potentials fixed. The relaxation volume is that energy's slope in the pressure, where 1 Å³ is 6.24 meV/GPa. It's the crystal's change of volume at a fixed number of sites. An atom's listed neighbours are only its nearest, and may leave out bonds that are over about a tenth longer. A charged defect's values depend on where its electrons go, and have the Fermi level tied to the valence band's top unless they name the conduction band. Where a strain splits either edge, dipoles and slopes take its mean. The barrier is the saddle's energy over the lowest form's, which needn't lie beside it, and leaves out the defect's formation. The migration dipole is the saddle's less the mean over the lowest form's orientations, and a positive migration volume means that pressure raises the barrier. Under biaxial strain the crystal is a film on the named plane with a free face, and under uniaxial stress a bar along the named direction with free sides, both by linear elasticity. Slopes are for the printed orientation under each equivalent plane or direction. The series takes at each sign the one that lowers the energy most, as if the defect could turn, and does so for the form and the saddle separately, so it gives the easiest copy of this hop, which needn't be enough for long-range travel. The barrier's slopes hold only while a strain splits the lowest form's orientations by less than kT.", "notes": ["By the search, a change of spin on the way could lower the barrier.", "This charge needn't be the stable one at a given Fermi level."], "host_crystal": {"space_group": "Fd-3m", "a_b_c_Å": {"r²SCAN": [5.444, 5.444, 5.444], "HSE06": [5.439, 5.439, 5.439], "PBEsol": [5.432, 5.432, 5.432]}, "volume_per_atom_Å3": {"r²SCAN": 20.17, "HSE06": 20.11, "PBEsol": 20.04}, "bulk_modulus_GPa": {"r²SCAN": 97, "HSE06": 98, "PBEsol": 94}, "elastic_constants_in_r²SCAN_GPa": {"C11": 168, "C12": 61, "C44": 81}, "band_gap_eV": {"r²SCAN": 0.77, "HSE06": 1.14, "PBEsol": 0.47}, "gap_under_pressure_meV_per_GPa": {"r²SCAN": -17.7, "HSE06": -17.8, "PBEsol": -18.8}}, "lowest_form": {"charge": 1, "net_spin_μB": 3, "structure_in_r²SCAN": {"point_group_within_0.04_Å": "-43m", "in_words": "One Zr lies between the sites, with 4 Si at 2.52 Å and 6 Si at 2.81 Å. The largest moments, in μB, are 0.87 on Zr, 0.13 on Si, 0.13 on Si and 0.13 on Si.", "nearest_atoms_Å": ["Zr 0.00 0.00 0.00", "Si 1.46 1.46 1.46", "Si -1.46 1.46 -1.46", "Si -1.46 -1.46 1.46", "Si 1.46 -1.46 -1.46", "Si 0.00 0.00 -2.81", "Si 0.00 -2.81 0.00", "Si 2.81 0.00 0.00", "Si -2.81 0.00 0.00", "Si 0.00 2.81 0.00", "Si 0.00 0.00 2.81"]}, "Bader_charges_and_volumes_in_r²SCAN": "Zr +1.19 e and 14.7 Å³", "elastic_dipole_eV": {"r²SCAN": [9.8, 9.8, 9.8, 0.0, 0.0, 0.0], "HSE06": [9.6, 9.6, 9.6, 0.0, 0.0, 0.0], "PBEsol": [8.2, 8.2, 8.2, 0.0, 0.0, 0.0]}, "relaxation_volume_Å3": {"r²SCAN": 16.2, "HSE06": 15.7, "PBEsol": 14.1}, "relaxation_volume_with_the_Fermi_level_at_the_conduction_band_Å3": {"r²SCAN": 13.4, "HSE06": 12.8, "PBEsol": 11.0}}, "saddle": {"charge": 1, "net_spin_μB": 3, "structure_in_r²SCAN": {"point_group_within_0.04_Å": "2/m", "in_words": "One Zr lies between the sites, with 6 Si at 2.52 to 2.54 Å. The largest moments, in μB, are 0.90 on Zr, 0.16 on Si, 0.16 on Si and 0.16 on Si.", "nearest_atoms_Å": ["Zr 0.00 0.00 0.00", "Si 2.27 -0.77 0.77", "Si -2.27 0.77 -0.77", "Si -0.76 -0.81 -2.29", "Si 0.76 -2.29 -0.81", "Si -0.76 2.29 0.81", "Si 0.76 0.81 2.29"]}, "Bader_charges_and_volumes_in_r²SCAN": "Zr +1.16 e and 15.3 Å³", "elastic_dipole_eV": {"r²SCAN": [14.3, 14.7, 14.7, 6.6, 3.8, -3.8], "HSE06": [14.6, 14.8, 14.8, 6.3, 3.4, -3.4], "PBEsol": [12.7, 11.9, 11.9, 6.9, 4.5, -4.5]}, "relaxation_volume_Å3": {"r²SCAN": 24.1, "HSE06": 24.1, "PBEsol": 20.8}, "relaxation_volume_with_the_Fermi_level_at_the_conduction_band_Å3": {"r²SCAN": 21.3, "HSE06": 21.2, "PBEsol": 17.8}}, "hop": {"largest_moves_between_its_ends": "Zr by (-1.4, -1.4, 1.4) Å", "barrier_eV": {"r²SCAN": 2.49, "HSE06": 2.58, "PBEsol": 2.51}, "migration_dipole_eV": {"r²SCAN": [4.5, 4.9, 4.9, 6.6, 3.8, -3.8], "HSE06": [5.0, 5.2, 5.2, 6.3, 3.4, -3.4], "PBEsol": [4.5, 3.7, 3.7, 6.9, 4.5, -4.5]}, "migration_volume_Å3": {"r²SCAN": 7.9, "HSE06": 8.4, "PBEsol": 6.8}, "slopes_of_the_barrier": {"meV_per_%_of_biaxial_strain": {"(0 0 1), (0 1 0)": {"r²SCAN": -58, "HSE06": -63, "PBEsol": -52}, "(1 0 0)": {"r²SCAN": -66, "HSE06": -68, "PBEsol": -38}}, "meV_per_%_of_strain_under_uniaxial_stress": {"[1 1 0], [1 0 -1]": {"r²SCAN": 13, "HSE06": 7, "PBEsol": 24}, "[1 -1 0], [1 0 1]": {"r²SCAN": -68, "HSE06": -66, "PBEsol": -73}, "[0 1 1]": {"r²SCAN": -101, "HSE06": -99, "PBEsol": -91}, "[0 1 -1]": {"r²SCAN": 40, "HSE06": 36, "PBEsol": 56}}}, "classical_rates_with_an_assumed_prefactor_of_1e13_per_s": {"at_400_°C": {"log10_of_hops_per_s": {"r²SCAN": -5.6, "HSE06": -6.3, "PBEsol": -5.8}, "factor_at_1_GPa_of_pressure": {"r²SCAN": 0.43, "HSE06": 0.41, "PBEsol": 0.48}, "range_of_the_methods_in_decades": 0.7}, "at_1000_°C": {"log10_of_hops_per_s": {"r²SCAN": 3.2, "HSE06": 2.8, "PBEsol": 3.1}, "factor_at_1_GPa_of_pressure": {"r²SCAN": 0.64, "HSE06": 0.62, "PBEsol": 0.68}, "range_of_the_methods_in_decades": 0.4}}}, "agreement_of_the_methods": "Each of the defect's volumes and slopes has 3 methods. Of the 11 that aren't close to zero, they agree on every sign, and their range is a median 17% of the largest size.", "series_in_r²SCAN": {"hydrostatic_pressure": {"volume_change_%": [-1.5, 0.0, 1.5], "pressure_GPa": [1.5, 0.0, -1.4], "lowest_form": {"mean_distance_from_Zr_to_its_10_nearest_Si_Å": [2.686, 2.698, 2.71]}, "saddle": {"mean_distance_from_Zr_to_its_6_nearest_Si_Å": [2.526, 2.535, 2.544]}, "barrier_eV": [2.557, 2.487, 2.414]}, "biaxial_strain_on_(0 0 1)_unless_another_is_named": {"strain_%": [-2.0, -1.0, 0.0, 1.0, 2.0], "stress_GPa": [-3.91, -1.9, 0.0, 1.78, 3.46], "volume_change_per_unit_strain": 1.27, "lowest_form": {"mean_distance_from_Zr_to_its_10_nearest_Si_Å": [2.677, 2.688, 2.698, 2.708, 2.718]}, "saddle": {"plane": ["(0 0 1)", "(0 0 1)", null, "(1 0 0)", "(1 0 0)"], "mean_distance_from_Zr_to_its_6_nearest_Si_Å": [2.519, 2.526, 2.535, 2.542, 2.551]}, "barrier_eV": [2.546, 2.526, 2.487, 2.4, 2.276]}, "uniaxial_stress_along_[1 1 0]_unless_another_is_named": {"strain_%": [-1.0, 0.0, 1.0], "stress_GPa": [-1.76, 0.0, 1.69], "volume_change_per_unit_strain": 0.59, "lowest_form": {"mean_distance_from_Zr_to_its_10_nearest_Si_Å": [2.693, 2.698, 2.703]}, "saddle": {"direction": ["[0 1 -1]", null, "[0 1 1]"], "mean_distance_from_Zr_to_its_6_nearest_Si_Å": [2.536, 2.535, 2.541]}, "barrier_eV": [2.438, 2.487, 2.384]}}, "run_times": ["r²SCAN relaxation and search for lower states of the perfect supercell, in the DFT code (256 atoms): 158 s on 16 vCPUs (AMD EPYC).", "r²SCAN relaxation and search for lower states, in the DFT code (257 atoms): 326 s on 16 vCPUs (AMD EPYC).", "r²SCAN relaxations and searches for lower states under strain of the perfect supercell, in the DFT code, 6 runs (256 atoms): 170 to 336 s each on 16 vCPUs (AMD EPYC).", "r²SCAN relaxations and searches for lower states under strain, in the DFT code (257 atoms): 1,807 s on 16 vCPUs (AMD EPYC).", "r²SCAN saddle search and search for lower states, in the DFT code (257 atoms): 3,593 s on 16 vCPUs (AMD EPYC).", "r²SCAN saddle searches and searches for lower states under strain, in the DFT code (257 atoms): 3,254 s on 16 vCPUs (AMD EPYC).", "HSE06 relaxation and search for lower states of the perfect supercell, in the DFT code (256 atoms): 30 s on one H200.", "HSE06 relaxation and search for lower states, in the DFT code (257 atoms): 51 s on one H200.", "HSE06 saddle search and search for lower states, in the DFT code (257 atoms): 70 s on one H200.", "PBEsol relaxation and search for lower states of the perfect supercell, in the DFT code (256 atoms): 60 s on 16 vCPUs (AMD EPYC).", "PBEsol relaxation and search for lower states, in the DFT code (257 atoms): 144 s on 16 vCPUs (AMD EPYC).", "PBEsol saddle search and search for lower states, in the DFT code (257 atoms): 247 s on 16 vCPUs (AMD EPYC)."]}